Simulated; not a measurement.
{"molecule": "ReOF", "what": "The cross section and rate for the ionisation of fluorooxorhenium by electrons, with its polarisability, in the gas", "formula": "FORe", "about": "Each species is calculated as one molecule in vacuum, in its lowest form found. Molecules are chosen to fill series, and some have never been made.", "series": ["The ions of MOF, in the gas", "The ions of Re(O)X, in the gas", "The ions of ReOₙF, in the gas", "The ions of ReOFₙ, in the gas"], "method": {"structure": "The lowest form found of the neutral, a triplet, from starts that the learned potential OrbMol-v2 proposed. It was relaxed in ωB97X-D3(BJ), in PySCF.", "cross_section": "The binary-encounter-Bethe (BEB) model of Kim and Rudd (Phys. Rev. A 50, 3954), a formula with no fitted constant, on the binding and kinetic energies of Hartree–Fock orbitals from PySCF 2.15.1. Those are in def2-TZVP. The level with the largest share (75%) of the orbital that ωB97X-D3(BJ)'s ion lacks is moved to ωB97M-V's vertical ionisation energy, as is any that lies above that, and the others keep Hartree–Fock's energies, which are often too deep. The rates depend strongly on those levels, so they're rougher than the peak. It's the total over all the ions that a collision gives, but leaves out excitation followed by autoionisation. Orbitals of like energies are listed together. Atoms beyond Ne have that basis uncontracted, and SBKJC core potentials, after Huo and Kim (Chem. Phys. Lett. 319, 576). Ionisation from those cores is left out.", "on_G₀W₀'s_levels": "The same sum, on ωB97X-D3(BJ)'s orbitals in that basis, with their binding energies from PySCF's G₀W₀ (density-fitted, by analytic continuation), and with no level moved. Each estimates a band of the photoelectron spectrum, without spin–orbit coupling, though beyond about 20 eV a real band often breaks up into satellites. Levels that DFT puts deeper than 40 eV only keep DFT's energies, and are marked so. A level's make-up is Löwdin's, in the free atoms' orbitals. Each spin has levels of its own, which only roughly stand for the ion's multiplets.", "dipole_and_polarisability": "ωB97M-V without its VV10 term, in PySCF, with all electrons in x2c-TZVPPall and diffuse functions. The polarisability is the electronic part alone, from the dipole in small static fields."}, "checks_against_measurements": ["On 1 measured peak cross section of a transition metal's compound, BEB on Hartree–Fock's levels is off by 0.30 Å² (2.0%), but that is too few to judge. BEB on G₀W₀'s levels is off by 9.7%.", "The rates, and the cross sections away from the peak, aren't checked.", "On 23 measured first photoelectron bands of transition metals' compounds (mostly closed shells), G₀W₀ is off by a mean of 0.25 eV (2.6%) and at most 0.7 eV, which passes the limit of 5% that was set beforehand. Their deeper levels aren't checked.", "On 16 measured polarisabilities (of hydrides, halides, three metallocenes and OsO4), ωB97M-V is off by a mean of 0.31 Å³ (3.6%), which passes the limit of 6% that was set beforehand, as do its trends. It had no case like this one, so this counts as unchecked."], "vertical_ionisation_energy_eV": {"ωB97M-V": 9.34, "PBE0-D3(BJ)": 9.13, "r²SCAN-D4": 9.08, "B2GP-PLYP-D3(BJ)": 9.31, "CCSD(T)": 9.13}, "Hartree–Fock_orbitals_[binding_eV,kinetic_eV,electrons]": [[9.8, 45.7, 1, "moved to the ionisation energy"], [10.1, 30.0, 1], [11.7, 52.4, 1], [12.3, 54.1, 1], [14.4, 51.5, 2], [15.5, 62.3, 2], [15.6, 72.9, 1], [16.1, 70.0, 1], [18.1, 77.6, 3], [18.4, 75.8, 1], [19.5, 78.0, 2], [33.9, 81.5, 1], [35.4, 84.8, 1], [42.6, 105.7, 2], [58.0, 54.4, 2], [60.7, 52.9, 2], [62.2, 52.7, 2], [101.7, 39.9, 1], [103.9, 39.4, 1], [560.8, 794.6, 2], [715.5, 1013.4, 2]], "BEB_cross_section_Å²": {"10 eV": 0.0401, "12 eV": 0.308, "15 eV": 0.88, "20 eV": 2.15, "30 eV": 4.24, "50 eV": 6.09, "70 eV": 6.69, "100 eV": 6.82, "200 eV": 5.87, "500 eV": 3.7, "1000 eV": 2.31}, "its_peak": {"eV": 91, "Å²": 6.84}, "BEB_rate_coefficient_for_Maxwellian_electrons_m³_per_s": {"kT = 2 eV": {"value": 1.6e-16, "with_the_methods'_highest_and_lowest_ionisation_energies": [1.6e-16, 1.7e-16]}, "kT = 3 eV": {"value": 1.3e-15, "with_the_methods'_highest_and_lowest_ionisation_energies": [1.3e-15, 1.3e-15]}, "kT = 5 eV": {"value": 8.1e-15, "with_the_methods'_highest_and_lowest_ionisation_energies": [8.1e-15, 8.3e-15]}, "kT = 10 eV": {"value": 4.3e-14, "with_the_methods'_highest_and_lowest_ionisation_energies": [4.3e-14, 4.4e-14]}}, "on_G₀W₀'s_levels": {"G₀W₀_levels_[binding_eV,kinetic_eV,electrons,make-up]": [[8.6, 34.3, 1, "55% Re 5d, 41% Re 6s"], [9.6, 30.7, 1, "54% Re 6s, 35% Re 5d"], [10.6, 53.7, 2, "85% Re 5d"], [13.8, 69.5, 1, "68% O 2p, 21% F 2p"], [14.1, 60.9, 2, "65% O 2p"], [14.1, 71.0, 1, "56% O 2p, 28% F 2p"], [14.4, 68.5, 2, "57% O 2p, 23% F 2p"], [16.0, 74.4, 3, "74% F 2p"], [16.4, 72.8, 1, "66% F 2p, 20% Re 5d"], [17.3, 77.4, 2, "66% F 2p"], [29.6, 84.8, 2, "81% O 2s"], [36.8, 106.9, 2, "90% F 2s"], [53.4, 54.3, 2, "100% Re 5p", "DFT's"], [55.3, 53.4, 3, "98% Re 5p", "DFT's"], [56.0, 52.8, 1, "95% Re 5p", "DFT's"], [92.9, 40.4, 2, "98% Re 5s", "DFT's"], [524.8, 793.9, 2, "100% O 1s", "DFT's"], [674.4, 1012.9, 2, "100% F 1s", "DFT's"]], "BEB_cross_section_Å²": {"10 eV": 0.16, "12 eV": 0.614, "15 eV": 1.39, "20 eV": 3.04, "30 eV": 5.35, "50 eV": 7.32, "70 eV": 7.92, "100 eV": 7.96, "200 eV": 6.73, "500 eV": 4.19, "1000 eV": 2.6}, "its_peak": {"eV": 86, "Å²": 8.01}, "BEB_rate_coefficient_for_Maxwellian_electrons_m³_per_s": {"kT = 2 eV": 2.9e-16, "kT = 3 eV": 2e-15, "kT = 5 eV": 1.2e-14, "kT = 10 eV": 5.6e-14}, "agreement": "Its first level, at 8.59 eV, is 7% below ωB97M-V's vertical ionisation energy without its spin–orbit shift. Its peak is 17% above that on Hartree–Fock's levels, and its rate at kT = 3 eV is 61% above theirs."}, "in_ωB97M-V": {"dipole_moment_D": 1.2, "mean_polarisability_Å³": 6.99}, "atoms_in_ωB97X-D3(BJ)_Å": "Re 0.000 0.000 0.000; O -0.638 0.449 1.466; F 0.891 -1.381 -0.845", "run_times": ["ωB97X-D3(BJ) relaxations of a neutral species, with its vibrations, and its single points in four functionals and with spin–orbit coupling, and its ions at that structure, its Hartree–Fock orbitals and its dipole in small fields, in PySCF (3 atoms): 807 s on 4 vCPUs (AMD EPYC).", "ωB97X-D3(BJ) single points of a neutral and its cation, with the neutral's Hartree–Fock orbitals and G0W0 levels, in PySCF (3 atoms): 21 s on 4 vCPUs (AMD EPYC)."]}